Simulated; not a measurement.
{"formula": "ZnFeTi(PO4)3", "space_group": "R3c", "property": "dielectric response", "method": {"name": "r²SCAN+U (U = 2.5 eV on Fe and 1.4 eV on Ti) finite displacements for the vibrations and the Born charges, by forces and Berry phases, and HSE06 perturbation theory for the electronic permittivity, at 0 K, in its magnetic order", "program": "dft", "known_error": "In our tests of this method on magnetic insulators in which HSE06 gave a value, most of them with a U, the electronic permittivity was typically 5% from the measured one (12 crystals, whose mean errors reached 10%), and the static one typically 7% (15, many measured at room temperature, whose mean errors reached 21%)."}, "notes": ["Perturbation theory here doesn't take r²SCAN with spin, so the electronic permittivity is HSE06's, on the same structure.", "The indices and the reflectance, at normal incidence, hold well below the gap and above the vibrations, and the polarisability is by Clausius and Mossotti's relation.", "Tensors have x along a and y in the plane of a and b, and a Born tensor is that of the atom at its site's listed position, with a row for each direction of the field. An element's sites are numbered in the structure's order.", "The listed frequencies are harmonic, at Γ and transverse, with each degenerate set given once. Stability away from Γ wasn't calculated.", "The static permittivity is for a cell that keeps its shape, so it leaves out any part from a piezoelectric strain.", "The remaining notes are on the crystal's structure and ground state.", "In our tests on oxides, the gap in r²SCAN with a U missed measured ones by 0.5 eV on average, and was about as often too wide as too narrow.", "r²SCAN+U can choose the wrong magnetic order, or give one to a crystal that really has none."], "values": {"static_permittivity": 11.5, "electronic_permittivity": 3.29, "ionic_permittivity": 8.19, "refractive_index": 1.81, "principal_refractive_indices": [1.815, 1.815, 1.815], "birefringence": 0.0, "reflectance_below_the_gap": 0.084, "electronic_polarisability_Å3_per_formula_unit": 22.4, "static_permittivity_tensor": [[12.1, 0, 0], [0, 12.1, 0], [0, 0, 10.3]], "electronic_permittivity_tensor": [[3.29, 0, 0], [0, 3.29, 0], [0, 0, 3.29]], "born_charges_e": [{"site": "Zn", "mean": 2.6, "tensor": [[2.31, -0.18, 0], [0.18, 2.31, 0], [0, 0, 3.17]]}, {"site": "Fe", "mean": 3.94, "tensor": [[3.94, -0.15, 0], [0.15, 3.94, 0], [0, 0, 3.94]]}, {"site": "Ti", "mean": 5.51, "tensor": [[5.54, 0.28, 0], [-0.28, 5.54, 0], [0, 0, 5.44]]}, {"site": "P", "mean": 4.36, "tensor": [[4.41, 0.23, 0.39], [0.28, 4.93, 0.21], [-0.38, 0.7, 3.74]]}, {"site": "O1", "mean": -2.2, "tensor": [[-1.6, 1.05, -0.91], [0.9, -2.67, 1.48], [-0.88, 1.37, -2.35]]}, {"site": "O2", "mean": -2.22, "tensor": [[-1.44, 0.77, 0.08], [1.01, -3.35, -0.36], [0.3, -0.64, -1.87]]}, {"site": "O3", "mean": -1.9, "tensor": [[-1.42, -0.61, 0.52], [-0.55, -2.21, 0.91], [0.61, 0.84, -2.09]]}, {"site": "O4", "mean": -2.05, "tensor": [[-1.46, -0.71, 0], [-0.89, -3.05, -0.01], [-0.21, -0.26, -1.63]]}], "infrared_active_frequencies_cm-1": [83, 90, 96, 101, 134, 145, 166, 176, 188, 202, 205, 208, 225, 245, 249, 258, 268, 270, 282, 310, 321, 341, 342, 351, 365, 375, 436, 445, 446, 460, 471, 528, 533, 541, 548, 560, 576, 634, 655, 666, 915, 923, 969, 977, 993, 1001, 1010, 1047, 1094, 1117, 1127, 1197], "permittivity_that_each_adds": [0.01, 0.53, 0.33, 0.28, 0.01, 0.03, 0.3, 0.16, 0.18, 0.07, 0.51, 0.0, 0.0, 0.13, 0.35, 0.0, 0.05, 0.26, 0.24, 0.02, 0.14, 1.48, 0.06, 1.03, 0.43, 0.34, 0.0, 0.0, 0.01, 0.01, 0.0, 0.01, 0.0, 0.0, 0.0, 0.0, 0.03, 0.1, 0.01, 0.0, 0.38, 0.0, 0.1, 0.18, 0.01, 0.02, 0.11, 0.01, 0.0, 0.03, 0.09, 0.1], "other_optical_frequencies_cm-1": [102, 127, 174, 194, 253, 264, 272, 374, 391, 437, 464, 544, 555, 688, 1017, 1084, 1147, 1235], "highest_polar_longitudinal_frequency_cm-1": 1273}, "structure": {"cell": {"a": 8.553, "c": 20.529}, "sites": [["Zn", "6a", 0, 0, -0.0002], ["Fe", "6a", 0, 0, 0.1417], ["Ti", "6a", 0, 0, 0.3533], ["P", "18b", 0.0386, 0.3708, 0.4131], ["O", "18b", 0.0029, 0.1912, 0.8076], ["O", "18b", 0.0179, 0.1811, 0.4222], ["O", "18b", 0.1437, 0.4635, 0.3527], ["O", "18b", 0.1664, 0.4828, 0.7396]], "relaxed_in": "r²SCAN+U (U = 2.5 eV on Fe and 1.4 eV on Ti)", "starting_structure": "a calculated one from the Materials Project"}, "ground_state": {"method": "r²SCAN+U", "program": "dft", "energy_above_hull_meV_per_atom": 9, "magnetic_order": "antiferromagnetic"}, "notes_on_the_results": {"notes": ["Of the 8.19 that the ions add to the mean permittivity, 1.48 comes from the vibration at 341 cm⁻¹ (kinetic energy 61% O, 21% Ti and 13% Fe) and 1.03 from that at 351 cm⁻¹ (59% O, 19% Ti and 17% Fe). The lowest vibration that adds 0.1 or more is at 90 cm⁻¹ (53% O and 35% Zn), and adds 0.53. The polar vibrations' mean frequency, weighted by what each adds and taken over inverse squares, is 197 cm⁻¹.", "The lowest optical vibration's kinetic energy is 87% Zn, and the highest one's 66% O and 34% P.", "For comparison, the crystal was relaxed again and calculated wholly in PBEsol, with a U of 3.5 eV on Fe. Its volume there is 0.1% larger. Its gap on the k-mesh is then 2.43 eV. That gives a mean electronic permittivity of 3.94 and a static one of 12.9, with the lowest vibration at 81 cm⁻¹. That relaxation, and any run in PBEsol with phonons or Berry phases, count in this record's times, but not in its values."]}, "run_times": {"this_property": ["r²SCAN+U finite-difference Γ-point phonons with their ground state (36 atoms, 50 k-points, spin-polarised): 28 min on 16 vCPUs (AMD EPYC).", "r²SCAN+U single point with Berry-phase polarisation, 37 runs (36 atoms, 4×4×4 k-mesh, spin-polarised): 28 to 64 s each on 16 vCPUs (AMD EPYC), summing to 31 min.", "HSE06 single point (36 atoms, 16 k-points, spin-polarised): 49 s on 16 vCPUs (AMD EPYC).", "HSE06 DFPT permittivity and Born charges with their ground state (36 atoms, 16 k-points, further k-points of its own for the field's response, spin-polarised): 7.3 min on 32 vCPUs (AMD EPYC).", "PBEsol+U single point (36 atoms, 3×3×3 k-mesh, spin-polarised): 34 s on 4 vCPUs (AMD EPYC).", "PBEsol+U single point (36 atoms, 108 k-points, spin-polarised): 34 s on 16 vCPUs (AMD EPYC).", "PBEsol+U relaxation (36 atoms, 3×3×3 k-mesh, spin-polarised, 6 steps): 19 s on 16 vCPUs (AMD EPYC).", "PBEsol+U single point with band energies, 2 runs (36 atoms, 108 k-points, spin-polarised): 32 s (bands at 3 k-points) and 54 s (bands at 43 k-points) on 16 vCPUs (AMD EPYC).", "PBEsol+U DFPT Γ-point phonons, permittivity and Born charges with their ground state (36 atoms, 50 k-points, further k-points of its own for the field's response, spin-polarised): 5.7 min on 16 vCPUs (AMD EPYC).", "Together these used 22 vCPU-hours."]}}